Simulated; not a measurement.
{"formula": "VCr2Ge", "space_group": "Ama2", "property": "magnetic moments under pressure", "method": {"name": "r²SCAN, from cells of slightly less and more volume with the shape and atoms relaxed, at 0 K", "program": "dft", "known_error": "In our tests of r²SCAN on three strongly magnetic metals, the net moment's fall with pressure was within 12% of the measured one in two of them, but three times too small in YFe₂, and in 29 crystals whose d ln m/d ln V was 1 or more, another meta-GGA found no magnetic order in half, and typically differed by a factor of two in the rest."}, "notes": ["r²SCAN can give V, Cr or Mn moments that are too large, or that the real metal lacks, and may then make it far too soft. In one test, on ten metals in which a third or more of the atoms were of those elements and had at least 1 μB, three bulk moduli were 24 to 43% below the measured ones, and the rest within 18%.", "The remaining notes are on the crystal's structure and ground state.", "r²SCAN puts the magnetic metals Cr, Fe and Co too low in energy beside many of their compounds, so one that has been made can seem unstable, most of all where that element is among its competing phases.", "r²SCAN can give a metal moments that are too large, or that the real one lacks, and can choose the wrong order."], "caution": "The crystal's structure or ground state is in some doubt; see the notes after the results.", "structure": {"cell": {"a": 4.656, "b": 6.594, "c": 6.573}, "sites": [["V", "4b", 0.25, 0.1244, 0], ["Cr", "4a", 0, 0, 0.3728], ["Cr", "4b", 0.25, 0.3743, 0.2498], ["Ge", "4b", 0.25, 0.2473, 0.6245]], "relaxed_in": "r²SCAN", "starting_structure": "a calculated one from the Open Quantum Materials Database"}, "values": {"log_moment_slope_with_log_volume": 7.11, "hydrostatic_bulk_modulus_GPa": 115}, "ground_state": {"method": "r²SCAN", "program": "dft", "energy_above_hull_meV_per_atom": 39, "magnetic_order": "ferrimagnetic"}, "notes_on_the_results": {"notes": ["With 2% less and more volume (steps of 0.02 in ln V), and the shape and atoms relaxed, in the same magnetic order, the pressure changes by +2.53 and −2.08 GPa, which is a bulk modulus of 115 GPa. Each 1% of volume changes a by 0.31%, b by 0.35% and c by 0.34%.", "The integral of the spin density's size, which is 1.06 μB per atom, changes by −14.35% when squeezed and by +14.07% when stretched, so d ln m/d ln V is 7.11. The net moment changes by −0.029 and +0.035 μB per formula unit.", "The remaining notes are on the crystal's structure and ground state.", "The crystal lies 39 meV per atom above another structure of this formula, one built by analogy with a form of Mn₂VGe, in space group Fm-3m.", "In its magnetic order, a distortion shifts atoms by up to 0.02 Å, which is averaged out in the structure that is given."]}, "run_times": {"this_property": ["r²SCAN relaxation in a fixed cell, 6 runs (16 atoms, 432 k-points, spin-polarised): from 77 s (2 steps) to 2.2 min (4 steps) on 16 vCPUs (AMD EPYC), summing to 10 min."]}}